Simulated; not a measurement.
{"title": "the first reaction of F₂ near the Sn–Si dimer bond of (*Si)₂(*SiH)SnH, on Si(100)-(2×1), with one H on each dimer atom", "sort": "an etchant's first reaction at a bond", "process": "chemical etching, by neutral molecules or atoms in a vacuum, with no ions, light or solvent", "equation": "the surface + F₂(g) → F (on its neighbour Si52) + F (on the site's own Sn49), with the surface's Sn49–Si52 (the named bond) parted", "notation": "A star marks an atom that is bound to the rest of the solid, a dot a dangling bond, and (g) one molecule or atom in the gas.", "surface": "Si(100)-(2×1), with one H on each dimer atom. Sn took the place of the reacting Si atom.", "molecules": ["F₂, fluorine"], "method": {"slab": "The slab was cut from the bulk crystal, with 7 atomic layers and an H-capped back. The lowest 2 layers and their H are held. For this record DFT relaxed all but the 32 held atoms of the slab's 80 (SnSi₅₅H₂₄), in a periodic cell of 10.87 by 10.87 Å at 90° (1.18 nm²) that is 25 Å high. The cell's sides and the held atoms' places were set beforehand, with our DFT code, another plane-wave PAW code.", "dft": "Plane-wave PAW DFT in VASP 6.6.1, with a cutoff of 500 eV, a 2×2 mesh of k-points shifted from Γ by 0.5 and 0.5 of a step, Gaussian smearing of 0.01 eV and a dipole correction. Each gas is one molecule in a box, at the same cutoff. The PAW datasets are VASP's F_GW_new, H_GW, Si and Sn_d, whose projectors are applied in real space on slabs. Structures were converged on r²SCAN+rVV10's own forces, to 0.03 eV/Å unless a doubt says otherwise, by our optimiser, in which a learned potential only chooses the next point. Each energy is then a single point from a fresh start, with its total moment held at a whole number. Where a closed shell on a slab had orbitals that polarise easily, or a narrow gap, a start with opposed moments was tried too, and a triplet if that won, if the gap was narrow or, in r²SCAN+rVV10, if one atom had filled and empty levels close together. A molecule with a small gap was tried at other total moments. Other methods began from r²SCAN+rVV10's moments, and on a slab kept an open shell's total. The lowest state is given, and that search can miss a lower one. The values in HSE06-D3(BJ), rev-vdW-DF2 and RPBE are such single points on r²SCAN+rVV10's structures, and not those methods' own minima or saddles. RPBE has no dispersion term, so can put a state that dispersion binds, as it does a large adsorbed molecule, far too high. Short launches in RPBE start each run, seed its spins, and print the charges of r²SCAN+rVV10's orbitals, which they then hold still. Their energies and forces, of which VASP can warn, aren't used. HSE06's exact exchange is on VASP's coarser grid (PRECFOCK = Fast), which by an estimate puts about 1% of such cases off by 0.02 to 0.05 eV, or over 10% of a small value.", "search": "Paths were searched with the potential PET-MAD (PET-MAD-S 1.6, learned from r²SCAN without spin), with D3(BJ) added. From 3 choices of reacting atoms it relaxed 80 poses with the bonds half made, tried to climb from 16 of them to saddles, and drove the bonds from 10 other starts, and found 10 paths, repeats included. The choices were of these sorts: end on; side on. One of the lowest paths was then tried in DFT. A lower path, or another reaction altogether, may exist. Any barrier between the gas and the path's start wasn't searched for in DFT. Beside those counts, a second search from 40 new starts, with another learned potential, offered DFT no further path. Paths that begin after some other reaction were refused.", "clusters": "A value “on a cluster” is the slab's in HSE06-D3(BJ), plus the named method's less HSE06-D3(BJ)'s on H14F2Si8Sn, which is cut from each structure around the reacting atoms, with H on its 12 cut bonds. A gas is its own cluster. Those runs are PySCF's, all-electron and scalar-relativistic (X2C), with density fitting and no counterpoise correction. The functionals are in x2c-TZVPPall with added diffuse functions, and the VV10 and rVV10 terms are evaluated on densities that were converged without them. Whatever the cluster leaves out, such as most of a molecule's binding by dispersion, stays the hybrid's. As a test of the cut, the change from r²SCAN+rVV10 to HSE06-D3(BJ) in the reaction energy differs by 0.01 eV between cluster and slab, or 0% of that value. In six steps of deposition, ωB97M-V's values on a cluster lay a mean 0.07 eV (6%) from its values on the whole slab in our DFT code, mostly binding more, and 0.19 eV (25%) for one adsorption.", "zero_point_terms": "They are harmonic, from the vibrations of 10 atoms at and around the reacting bonds, with all the others held. DFT's are from central differences of 0.03 Å, which soften the turning of an X–H, so that a free H₂'s or HF's reads up to about 200i cm⁻¹. "}, "known_errors": ["Where 17 saddles from the same search were set against experiments, mostly for small molecules on silicon and metals, r²SCAN+rVV10's energy from the gas was off by 0.38 eV on average (70% of their mean size), and too low in 16. Against seven measured activation energies of eliminations from silanes, halodisilanes and germanes in the gas, r²SCAN+rVV10 with zero-point terms was off by 0.18 eV on average (8%), and missed our mark on the changes between like reactions (0.28 eV off, or about 100% of their mean size). On those molecules ωB97M-V (7%) and CCSD(T) (5%) met our marks. The highest step of one atom's removal didn't predict the measured activation energies of eight whole etches of Si and SiO₂, and missed our mark. Three of those, all by halogens or their atoms, had a stage for which no path to a stable product was found, and the other five were off by 0.8 eV on average (about 80%). These checks, and any counts of repeated searches, are from calculations in our DFT code, another code. The quickest 26 of 28 steps that were searched afresh in both codes had the same sort of outcome, though in one a search found only a part of the path. Their r²SCAN+rVV10 barriers and other energies differed by a mean 0.018 eV (under 2%), and by at most 0.05 eV but for two reaction energies (0.13 and 0.28 eV), whose searches probably found different products. The other 2 weren't compared.", "In a random 44 steps with a whole barrier, a harder search from another seed moved that by a mean 0.04 eV (3%), and lowered no highest saddle by over 0.05 eV, but in two it found only a barrier 0.3 or 0.5 eV (5 or 48%) higher. Of eight with a partial or stray path, it lowered one by 1.05 eV (75% of those barriers' mean). Of 11 with no barrier, it gave a saddle in one. ", "Energies are electronic ones, extrapolated to no smearing, with no zero-point, thermal or entropy terms and no spin–orbit coupling. They hold for this slab and coverage, and the slab's size wasn't varied for this case.", "Only this bond was searched, so the etchant may react more easily at another. "], "doubts": ["This is the flat monohydride, whereas a wafer that was last cleaned in HF is rougher and richer in H."], "reacting_bonds": {"mechanism_searched": "A search for the cleavage of just this bond found no path from the whole etchant and surface. So this one asked only for one F–F bond's parting beside it, and the equation tells what followed. A further try then did find a path for that cleavage, which has a record of its own.", "how_the_search_began": "side on", "bonds_to_break": ["F81–F82"], "pairs_that_the_search_drew_together": ["Sn49–F81", "Si52–F82"], "bonds_free_to_break_or_stay": ["Sn49–Si52"]}, "outcome": "No barrier was found along this path. DFT followed it downhill to the reacted state. It starts 0.15 eV below the reactants apart, with the gas's nearest atom 2.9 Å from one of the surface's.", "values": [{"quantity": "barrier from the path's start to its end", "definition": "No saddle was found, in r²SCAN+rVV10. The other methods didn't test that.", "eV": {"r²SCAN+rVV10": 0.0}}, {"quantity": "reaction energy", "definition": "The energy of the path's end less that of the reactants apart. It's negative where the step releases energy. The product is the minimum in which this path ends, and may not be the lowest.", "eV": {"r²SCAN+rVV10": -6.84, "HSE06-D3(BJ)": -6.66, "rev-vdW-DF2": -6.51, "RPBE": -6.03, "ωB97M-V on a cluster": -6.9}, "agreement": "The slab's 3 methods with dispersion agree on the sign, and span 0.33 eV, or 5% of r²SCAN+rVV10's value. RPBE, without dispersion, has the same sign as r²SCAN+rVV10.", "zero_point_term_to_add_eV": {"r²SCAN+rVV10": 0.07}}], "states": {"about": "All of these are r²SCAN+rVV10's, unless a key names another method. An atom's number is its place in the cell, and a bonded neighbour is any atom within about 1.3 times the sum of the covalent radii, which at a saddle can be a mere contact. Energies count from the surface before the step, with any arriving gas far away. Stiff vibrations are the harmonic ones above 1300 cm⁻¹, of the atoms around the reacting bonds alone. A slab's gap and edges are those of the whole thin slab at its k-points, surface states and underside included, so they aren't the material's own. Those points omit Γ, so they can overstate even the slab's gap, and serve only to compare states. Where a molecule has no bound empty level, its LUMO is a state of its box. The dipole is the whole cell's, and is positive where its positive end is on top. Bader's charges are left out where their basins were doubtful, and on a slab with covalent bonds between like atoms, where their signs can mislead. Hirshfeld's are on another scale, and are usually several times smaller. ", "in_order": [{"state": "the surface before the step", "is": "a minimum", "lengths_Å": {"Sn49–Si52": 2.63}, "stiff_vibrations_per_cm": [1865, 2159], "bonded_neighbours_Å": {"Sn49": "H73 1.72, Si48 2.57, Si41 2.57, Si52 2.63", "Si52": "H76 1.49, Si44 2.35, Si43 2.35, Sn49 2.63"}, "hirshfeld_charges_e": {"Sn49": 0.17, "Si52": 0.05}, "gap_eV": {"r²SCAN+rVV10": 1.66, "HSE06-D3(BJ)": 2.08}, "band_edges_from_the_vacuum_eV": {"r²SCAN+rVV10": {"highest_filled": -5.16, "lowest_empty": -3.5}, "HSE06-D3(BJ)": {"highest_filled": -5.39, "lowest_empty": -3.31}}, "dipole_e_Å": 0.05}, {"state": "the arriving gas", "is": "a molecule of F₂", "lengths_Å": {"F81–F82": 1.4}, "bonded_neighbours_Å": {"F81": "F82 1.40", "F82": "F81 1.40"}, "hirshfeld_charges_e": {"F81": 0.0, "F82": 0.0}, "homo_lumo_gap_eV": {"r²SCAN+rVV10": 4.66, "HSE06-D3(BJ)": 7.13}}, {"state": "the path's start", "is": "no minimum, but the point from which DFT's free relaxation began, as the potential's search placed it", "energy_eV": -0.15, "lengths_Å": {"F81–F82": 1.59, "Sn49–F81": 3.84, "Si52–F82": 3.77, "Sn49–Si52": 2.62}}, {"state": "the path's end", "is": "a minimum", "energy_eV": -6.84, "lengths_Å": {"F81–F82": 2.63, "Sn49–F81": 3.14, "Si52–F82": 4.2, "Sn49–Si52": 4.27}, "stiff_vibrations_per_cm": [1871, 2162], "bonded_neighbours_Å": {"Sn49": "H73 1.72, F82 1.94, Si48 2.56, Si41 2.57", "Si52": "H76 1.49, F81 1.61, Si43 2.34, Si44 2.34", "F81": "Si52 1.61", "F82": "Sn49 1.94"}, "hirshfeld_charges_e": {"Sn49": 0.35, "Si52": 0.24, "F81": -0.17, "F82": -0.3}, "gap_eV": {"r²SCAN+rVV10": 1.65, "HSE06-D3(BJ)": 2.08}, "dipole_e_Å": -0.35, "other_bonds_since_the_reactants": "Sn49–F82 and Si52–F81 formed"}]}, "structures": {"about": "Positions in Å of the reacting groups and the atoms that hold them, with the vacuum along +z. The minima and saddles are r²SCAN+rVV10's. The slab is periodic in its plane, so two bonded atoms may be printed a cell apart.", "the path's start": "Si41 4.19 6.78 13.74; Si43 4.01 1.43 13.76; Si44 6.72 4.14 13.76; Si48 1.37 3.97 13.74; Sn49 3.22 4.93 15.29; Si52 5.07 3.09 15.07; H73 2.73 5.45 16.83; H76 5.57 2.59 16.37; F81 4.59 4.31 18.82; F82 3.52 3.17 18.51", "the path's end": "Si41 4.21 6.82 13.74; Si43 4.02 1.38 13.71; Si44 6.78 4.13 13.70; Si48 1.32 3.94 13.73; Sn49 2.46 5.68 15.23; Si52 5.48 2.68 15.00; H73 1.27 6.89 15.57; H76 6.36 1.78 15.80; F81 4.62 3.56 16.03; F82 2.88 5.23 17.07"}, "run_times": ["search for the step's paths with the learned potential PET-MAD and D3(BJ), 2 runs (82 atoms): 312 to 3,625 s each on 16 vCPUs (AMD EPYC, Intel Xeon).", "starts for a second search with the learned potential PET-MAD and D3(BJ), 2 runs (82 atoms): 175 to 200 s each on 8 vCPUs (AMD EPYC).", "searches for saddles and their ends with a learned potential, and not DFT, 2 runs (82 atoms): 43 to 153 s each on one shared H100.", "search for the lowest product with the learned potential PET-MAD and D3(BJ) (82 atoms): 228 s on 16 vCPUs (AMD EPYC).", "single points of a molecule or a capped cluster in HSE06-D3(BJ), ωB97M-V, r²SCAN+rVV10, in a triple-zeta basis, in PySCF, 4 runs (23 to 25 atoms): 216 to 250 s each on 16 vCPUs (AMD EPYC, Intel Xeon).", "single points of a molecule or a capped cluster in HSE06-D3(BJ), ωB97M-V, r²SCAN+rVV10, in a triple-zeta basis, in PySCF (2 atoms): 13 s on 8 vCPUs (AMD EPYC).", "search for open lines to the bond with the learned potential PET-MAD and D3(BJ) (82 atoms): 331 s on 16 vCPUs (Intel Xeon).", "first guesses at the step's saddles with the learned potential PET-MAD and D3(BJ) (82 atoms): 429 s on 16 vCPUs (AMD EPYC).", "relaxations with a learned potential, and not DFT (82 atoms): 10 s on one shared H100.", "checks of the proposed structures with the learned potential PET-MAD and D3(BJ) (82 atoms): 23 s on 8 vCPUs (AMD EPYC).", "search for an intact product with the learned potential PET-MAD and D3(BJ) (82 atoms): 430 s on 16 vCPUs (AMD EPYC)."]}